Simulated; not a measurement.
{"formula": "LaMgCuSi2", "space_group": "I-4m2", "property": "orbital make-up of the electronic states", "method": {"name": "r²SCAN, with Löwdin's projections of the states", "program": "our DFT code", "known_error": "In our tests on 61 crystals, our DFT code and VASP agreed within 0.05 eV on a centre and 1 point on a share nine times in ten, but another choice of orbitals often changes a share by 10 to 60% of itself, and typically moves a centre by 0.1 eV, or by 0.3 for an early metal's d and 0.7 for a metal's p."}, "notes": ["Our DFT code projects the states on free atoms' orbitals, made orthogonal by Löwdin's method, and our own script averages over energy, so counts and shares are approximate.", "A shell's centre is the mean energy of the middle 80% of its filled states, over all its element's atoms, and its marks are the means around their 10% and 90% points. Its count includes its share of the bonds, so a formally empty shell has one too.", "Energies are from the Fermi level, and states are counted down to −12 eV, or −17 for La 5d and Si 3p. A shell may have gaps between its marks, so its centre is a mean and needn't be a level. Weight in a distant band can pull a mark far out, and the centre too.", "Densities of states are of both spins, and are converged to about 5%, except beside narrow peaks and in dips. Those at the Fermi level are averaged over about 0.1 eV, so beside a steep edge they take in its tail.", "The rest of the states lies in shells that aren't named, such as most elements' outer s, or in no orbital, as between the atoms. Most metals' empty p shells aren't projected on, so their neighbours' counts and shares take in part of that weight.", "The d shell of La is wide enough to take in part of the neighbours' states, so its weight in the filled states and at the Fermi level can be too high.", "The f shell of La is empty in the free atom, so its count is mixed in from other states, and its weight in the filled states and at the Fermi level depends much on the projection."], "values": {"filled_shells": {"La 5d": {"electrons_per_atom": 2.4, "centre_eV": -2.89, "lower_mark_eV": -7.9, "upper_mark_eV": -0.7}, "La 4f": {"electrons_per_atom": 0.2, "centre_eV": -1.87, "lower_mark_eV": -5.2, "upper_mark_eV": -0.2}, "Cu 3d": {"electrons_per_atom": 9.7, "centre_eV": -3.56, "lower_mark_eV": -4.2, "upper_mark_eV": -2.5}, "Si 3p": {"electrons_per_atom": 3.4, "centre_eV": -3.15, "lower_mark_eV": -6.0, "upper_mark_eV": -1.2}}, "states_at_the_fermi_level_per_eV_per_atom": 0.28, "mean_states_per_eV_per_atom_in_ranges_from_the_fermi_level": {"−1.5 to 0 eV": 0.28, "−0.3 to 0 eV": 0.26, "0 to 0.3 eV": 0.43, "0 to 1.5 eV": 0.41}, "shares_at_the_fermi_level_percent": {"La 5d": 35, "Si 3p": 34, "La 4f": 8, "Cu 3d": 6, "the rest": 17}, "states_at_the_fermi_level_per_eV_per_atom_of_its_element": {"La 5d": 0.5, "La 4f": 0.11, "Cu 3d": 0.089, "Si 3p": 0.24}}, "structure": {"cell": {"a": 4.249, "c": 10.572}, "sites": [["La", "2a", 0, 0, 0], ["Mg", "2c", 0, 0.5, 0.25], ["Cu", "2d", 0, 0.5, 0.75], ["Si", "4e", 0, 0, 0.3872]], "relaxed_in": "r²SCAN", "starting_structure": "a calculated one from the Open Quantum Materials Database"}, "ground_state": {"method": "r²SCAN", "program": "our DFT code", "energy_above_hull_meV_per_atom": 65, "magnetic_order": "none"}, "notes_on_the_results": {"notes": ["Within 1.5 eV of the Fermi level the density of states, per eV and atom and averaged over about 0.1 eV, is highest (0.83) at the upper end of that range. Within 1.5 eV of the Fermi level it is lowest (0.16) at −0.40 eV."]}, "run_times": {"this_property": ["Our DFT code, r²SCAN single point with density of states (5 atoms, 9×9×9 k-mesh, 17×17×17 k-mesh for the density of states): 66 s on 4 vCPUs (AMD EPYC)."]}}